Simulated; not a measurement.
{"formula": "Ba3MnN3", "space_group": "P6_3/m", "property": "magnetocrystalline anisotropy and orbital moments", "method": {"name": "r²SCAN with spin–orbit coupling, by second variation with a local stand-in for r²SCAN's exchange–correlation kernel in the spins' response", "program": "dft", "known_error": "On 20 ferromagnetic metals in our tests, given their measured structures and orders, it had the measured easy direction for 15 and the anisotropy constant within a factor of two for 10, but another order can reverse its sign."}, "notes": ["Orbital moments are means over a site's atoms, within atomic spheres, in second variation, and positive where parallel to the atom's spin.", "The finest k-mesh has 1,400 points, with 175 empty bands and a smearing of 0.1 eV.", "The anisotropy is for 0 K, and includes the dipolar energy. We haven't tested the orbital moments against measurements.", "The remaining notes are on the crystal's structure and ground state.", "r²SCAN can give a metal moments that are too large, or that the real one lacks, and can choose the wrong order."], "caution": "Some of these results are doubtful; see the notes after them.", "values": {"anisotropy_constant_MJ_per_m3": 0.23, "anisotropy_energy_meV_per_magnetic_atom": 0.22, "easy_axis": "c", "direction_is_clear_of_the_k_point_error": true, "orbital_moments_μB": {"spins along c": {"Mn": -0.017}, "spins along a": {"Mn": -0.001}}}, "structure": {"cell": {"a": 8.193, "c": 5.479}, "sites": [["Ba", "6h", 0.3625, 0.0833, 0.25], ["Mn", "2c", "1/3", "2/3", 0.25], ["N", "6h", 0.1332, 0.683, 0.25]], "relaxed_in": "r²SCAN", "starting_structure": "a calculated one from the Materials Project"}, "ground_state": {"method": "r²SCAN", "program": "dft", "energy_above_hull_meV_per_atom": 0, "magnetic_order": "antiferromagnetic"}, "notes_on_the_results": {"notes": ["In the calculated order, spins are opposed in 3/4 of the Mn–Mn pairs at 5.47 Å. The real crystal's pattern can be another.", "Spin–orbit coupling is added to the collinear state by second variation. In r²SCAN the spin moments within atomic spheres are Mn ±0.97, N ±0.05 μB.", "The easy axis is c. Spins at right angles to it, along a, cost 0.224 meV per magnetic atom more, so K = 0.226 MJ/m³, to within about 0.005 from the k-points and their smearing.", "In meV per magnetic atom, the energy along a less that along c is made of +0.220 from spin–orbit coupling in second variation and +0.004 from the dipolar fields of every atom's moment (without a sample's shape). Half the change in each element's spin–orbit energy is Ba +0.146, Mn +0.065, N −0.002. That splits what two elements cause together equally between them, and would add up to the first part if second order were exact.", "The DFT code's own check of how the spins respond is poor here, so second variation may be far off a self-consistent result.", "The remaining notes are on the crystal's structure and ground state.", "Without a U, r²SCAN may turn an insulating nitride with moments into a metal: in our tests HSE06 opened a gap of over 0.3 eV in 12 of 40 such metals."]}, "run_times": {"this_property": ["r²SCAN single point with force-theorem magnetic anisotropy, stopped by an error, 2 runs (14 atoms, 175 k-points, spin-polarised): 2.0 min and 5.0 min (1,400-point k-mesh for the non-self-consistent bands) on 16 vCPUs.", "r²SCAN single point with force-theorem magnetic anisotropy, 2 runs (14 atoms, 175 k-points, spin-polarised): 2.4 min and 7.2 min (1,400-point k-mesh for the non-self-consistent bands) on 16 vCPUs (Intel Xeon).", "pymatgen, Ewald sums of magnetic dipoles: 1 s on 4 vCPUs (Intel Xeon).", "Together these used 4.4 vCPU-hours."]}}